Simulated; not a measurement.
{"formula": "C8H8O2", "space_group": "P2_1/c", "property": "point defect", "of": {"defect": "C vacancy", "site_is_one_of": [["C", "4e", 0.1128, 0.1724, 0.3382], ["C", "4e", 0.1567, 0.0202, 0.3786], ["C", "4e", 0.1624, 0.1965, 0.9147], ["C", "4e", 0.2496, 0.5066, 0.996], ["C", "4e", 0.2574, 0.2208, 0.0315], ["C", "4e", 0.2855, 0.6715, 0.0369], ["C", "4e", 0.2988, 0.1256, 0.5715], ["C", "4e", 0.3763, 0.7026, 0.1647]]}, "method": {"name": "DD-RSH-CAM supercell at one k-point, with the atoms held where r²SCAN+rVV10 left them after a search in PBEsol, and corrected for its size", "program": "VASP 6.6.1, with our DFT code for the band gap and the permittivities, and pydefect 0.10.1 for the correction"}, "notes": ["Only the nearest neighbours are listed, so longer bonds may be left out.", "The remaining notes are on the crystal's structure and ground state.", "In a crystal of molecules, the gap in r²SCAN+rVV10 was typically 35 to 45% narrower than by G₀W₀ in our tests."], "caution": "Some of these results are doubtful; see the notes after them.", "structure": {"cell": {"a": 7.35, "b": 8.375, "c": 10.634, "beta": 93.59}, "sites": [["C", "4e", 0.1128, 0.1724, 0.3382], ["C", "4e", 0.1567, 0.0202, 0.3786], ["C", "4e", 0.1624, 0.1965, 0.9147], ["C", "4e", 0.2496, 0.5066, 0.996], ["C", "4e", 0.2574, 0.2208, 0.0315], ["C", "4e", 0.2855, 0.6715, 0.0369], ["C", "4e", 0.2988, 0.1256, 0.5715], ["C", "4e", 0.3763, 0.7026, 0.1647], ["H", "4e", 0.0399, 0.1925, 0.2479], ["H", "4e", 0.1162, 0.581, 0.8201], ["H", "4e", 0.1652, 0.5343, 0.4275], ["H", "4e", 0.2953, 0.1187, 0.0902], ["H", "4e", 0.2977, 0.6513, 0.2387], ["H", "4e", 0.3692, 0.1085, 0.6631], ["H", "4e", 0.3891, 0.6691, 0.6791], ["H", "4e", 0.5117, 0.6478, 0.1725], ["O", "4e", 0.1147, 0.0512, 0.872], ["O", "4e", 0.24, 0.7164, 0.4665]], "relaxed_in": "r²SCAN+rVV10", "starting_structure": "a measured one from the Crystallography Open Database"}, "values": {"host_band_gap_eV": 5.44, "stable_charges": [1, 0], "transition_levels": [{"charges": "+1/0", "above_valence_band_eV": 1.0, "below_conduction_band_eV": 4.44}]}, "ground_state": {"method": "r²SCAN+rVV10", "program": "our DFT code", "energy_above_hull_meV_per_atom": 169, "magnetic_order": "none"}, "notes_on_the_results": {"notes": ["Charges from +2 to −2 were calculated, in a supercell of 144 atoms whose images lie 11.1 Å apart. There, at one mean-value k-point, away from Γ, VASP relaxed ten defect structures with PBEsol, and then, with r²SCAN+rVV10, the best at each charge that the defect held. A relaxation stops, often at its first step in the second functional, once it is predicted to gain under 4 meV more in the first or 8 meV in the second, and that gain is counted. One that runs out of steps may have up to 50 meV left. The size correction (after Kumagai and Oba) uses a static permittivity of 2.7 to 4.7 by axis. Of the eight sites that C has, only three were calculated.", "VASP then ran DD-RSH-CAM on two of the defect's structures and on the perfect cell, with the atoms held. Those are the states that were stable in r²SCAN or might become so, and the hybrid hasn't tested any other charge. The valence-band top is the perfect cell's highest level, moved by r²SCAN's step from its k-point to the true top, and the gap of 5.4 eV is DD-RSH-CAM's by our DFT code. DD-RSH-CAM's share of exact exchange falls from 100% at short range to 35% at long range, which is the inverse of the crystal's electronic permittivity, and is half way between at 0.4 Å.", "As the Fermi level rises through the gap, the defect's charge goes from +1 to 0. (+1/0) lies 1.00 eV above the valence-band top and 4.44 eV below the conduction-band bottom. No negative state was found to be stable in the gap.", "Counting from the valence-band top, the study from r²SCAN+rVV10's energies, in HSE06's gap of 3.7 eV, has (+1/0) at 0.19 eV. That puts (+1/0) 3.50 eV below HSE06's conduction-band bottom.", "At a charge of 0, one H atom nearby moves 1.9 Å, into the empty site, and then has 1 C at 1.10 Å, while one other H atom moves 1.6 Å towards the site, and 3 atoms have between them formed 1 C–H bond of 1.10 Å and 1 C–C bond of 1.51 Å. At a charge of +1, with one unpaired electron and 59% of the atoms' spin on two C and one O, one H atom nearby moves 1.9 Å, into the empty site, and then has 1 C at 1.10 Å, while one other H atom moves 1.6 Å towards the site, and 3 atoms have between them formed 1 C–H bond of 1.10 Å and 1 C–C bond of 1.50 Å.", "At a charge of +1, DD-RSH-CAM leaves a force of 0.7 eV/Å, net of any in the perfect cell, on an atom, so that state might gain up to some tenths of an eV by relaxing.", "It didn't settle on every site, so a lower one may have been missed.", "In the study in r²SCAN, the last hole at a charge of +1 is bound hardly more deeply, if at all, than one that traps itself in the perfect crystal, which gains perhaps 0.26 eV with its self-interaction avoided. So it may belong or pass to the host, and that charge may not be stable. In our tests on nine oxides of Zn, Cd or main-group metals, DD-RSH-CAM's gap was always wider than the measured one, by 0.7 eV on average. So this gap may be too wide, and levels may lie nearer one edge or both than is given.", "The remaining notes are on the crystal's structure and ground state.", "Its volume ends 5% smaller than in the measured structure from which it began. The calculation leaves out thermal and zero-point expansion."], "on_the_method": {"known_error": "This sort of defect wasn't checked systematically, but donors' levels deeper than 0.1 eV were 0.4 eV from measured ones on average, and anion vacancies' 0.2 eV."}}, "run_times": {"this_property": ["Our DFT code, r²SCAN DFPT permittivity and Born charges with their ground state (72 atoms, 24 k-points, further k-points of its own for the field's response): 47 s on 16 vCPUs (Intel Xeon).", "Our DFT code, RPA@r²SCAN dielectric matrix at one q-point with its ground state (72 atoms, 2 k-points, 2,725 empty bands, 100 eV screening cutoff): 8.3 min on 16 vCPUs (Intel Xeon).", "Our DFT code, DD-RSH-CAM single point (72 atoms, 18 k-points): 2.6 min on 32 vCPUs (AMD EPYC).", "Our DFT code, r²SCAN single point, 2 runs (72 atoms): 7 s (18 k-points) and 13 s (60 k-points) on 16 vCPUs (AMD EPYC).", "Our DFT code, r²SCAN single point with band energies, 3 runs (72 atoms): from 7 s (36 k-points, bands at 4 k-points) to 21 s (18 k-points, bands at 68 k-points) on 16 vCPUs (AMD EPYC), summing to 36 s.", "Our DFT code, HSE06 single point (72 atoms, 18 k-points): 1.9 min on 32 vCPUs (AMD EPYC).", "Our DFT code, r²SCAN DFPT Γ-point phonons, permittivity and Born charges with their ground state (72 atoms, 24 k-points, further k-points of its own for the field's response): 3.5 min on 16 vCPUs (AMD EPYC).", "pydefect, finite-size charge corrections, 9 runs: 2 to 3 s each on 4 vCPUs (AMD EPYC), summing to 24 s.", "Its runs, timed or not, include those on the perfect crystal, and the semilocal search for the defect's structures."]}}